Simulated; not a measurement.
{"formula": "Sr2GaBr", "space_group": "P2_1/m", "property": "orbital make-up of the electronic states", "method": {"name": "r²SCAN+rVV10, with Löwdin's projections of the states", "program": "our DFT code", "known_error": "In our tests on 61 crystals, our DFT code and VASP agreed within 0.05 eV on a centre and 1 point on a share nine times in ten, but another choice of orbitals often changes a share by 10 to 60% of itself, and typically moves a centre by 0.1 eV, or by 0.3 for an early metal's d and 0.7 for a metal's p."}, "notes": ["Our DFT code projects the states on free atoms' orbitals, made orthogonal by Löwdin's method, and our own script averages over energy, so counts and shares are approximate.", "A shell's centre is the mean energy of the middle 80% of its filled states, over all its element's atoms, and its marks are the means around their 10% and 90% points. Its count includes its share of the bonds, so a formally empty shell has one too.", "Energies are from the Fermi level, and states are counted down to −17 eV. A shell may have gaps between its marks, so its centre is a mean and needn't be a level. Weight in a distant band can pull a mark far out, and the centre too.", "Densities of states are of both spins, and are converged to about 5%, except beside narrow peaks and in dips. Those at the Fermi level are averaged over about 0.1 eV, so beside a steep edge they take in its tail.", "The rest of the states lies in shells that aren't named, such as most elements' outer s, or in no orbital, as between the atoms. Most metals' empty p shells aren't projected on, so their neighbours' counts and shares take in part of that weight.", "The empty d shell of Sr is projected on for the shares, and not for the counts.", "The d shell of Sr is wide enough to take in part of the neighbours' states, so its weight at the Fermi level can be too high.", "These states are calculated without spin–orbit coupling, which would split Br 4p."], "caution": "The crystal's structure or ground state is in some doubt; see the notes after the results.", "structure": {"cell": {"a": 6.324, "b": 4.451, "c": 9.137, "beta": 101.77}, "sites": [["Sr", "2e", 0.1705, 0.25, 0.1503], ["Sr", "2e", 0.312, 0.25, 0.6997], ["Ga", "2e", 0.6281, 0.25, 0.042], ["Br", "2e", 0.7753, 0.25, 0.5792]], "relaxed_in": "r²SCAN+rVV10", "starting_structure": "a calculated one from the Alexandria database"}, "values": {"filled_shells": {"Ga 4s": {"electrons_per_atom": 1.4, "centre_eV": -5.82, "lower_mark_eV": -7.5, "upper_mark_eV": -3.5}, "Ga 4p": {"electrons_per_atom": 3.2, "centre_eV": -1.33, "lower_mark_eV": -4.3, "upper_mark_eV": -0.3}, "Br 4p": {"electrons_per_atom": 5.7, "centre_eV": -6.22, "lower_mark_eV": -6.8, "upper_mark_eV": -5.7}}, "states_at_the_fermi_level_per_eV_per_atom": 0.15, "mean_states_per_eV_per_atom_in_ranges_from_the_fermi_level": {"−1.5 to 0 eV": 0.45, "−0.3 to 0 eV": 0.47, "0 to 0.3 eV": 0.22, "0 to 1.5 eV": 0.64}, "shares_at_the_fermi_level_percent": {"Sr 4d": 60, "Ga 4p": 27, "Br 4p": 2, "Ga 4s": 1, "the rest": 10}, "states_at_the_fermi_level_per_eV_per_atom_of_its_element": {"Sr 4d": 0.18, "Ga 4s": 0.006, "Ga 4p": 0.16, "Br 4p": 0.015}}, "ground_state": {"method": "r²SCAN+rVV10", "program": "our DFT code", "energy_above_hull_meV_per_atom": 1, "magnetic_order": "none"}, "notes_on_the_results": {"notes": ["Within 1.5 eV of the Fermi level the density of states, per eV and atom and averaged over about 0.1 eV, is highest (0.88) at +1.35 eV. Within 1.5 eV of the Fermi level it is lowest (0.13) at +0.05 eV.", "The remaining notes are on the crystal's structure and ground state.", "The ground state's bands, in r²SCAN+rVV10, touch or overlap only slightly, and that functional can close a real gap."]}, "run_times": {"this_property": ["Our DFT code, r²SCAN+rVV10 single point with density of states, 2 runs (8 atoms, 192 k-points, 1,320-point k-mesh for the density of states): 27 to 41 s each on 16 vCPUs.", "Of these, the runs added for the analysis of the shells (methods run: r²SCAN+rVV10) used 7.2 vCPU-minutes.", "Of these, the runs added for the analysis of the Fermi level (methods run: r²SCAN+rVV10) used 11 vCPU-minutes.", "A calculation may also rest on runs that weren't added for it."]}}